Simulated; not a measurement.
{"formula": "K2BaI4", "space_group": "C2/m", "property": "Bader charges", "method": {"name": "r²SCAN+rVV10, with Bader's analysis of the density", "program": "our DFT code", "known_error": "In our tests on over 100 crystals, our DFT code's and VASP's mean charges of an element differed by 0.01 e in the median, and by about 0.3 e at most, in perchlorates, where our DFT code's match a calculation with all the electrons."}, "notes": ["A Bader charge is not an oxidation state: in a salt it's usually smaller, and in an alloy it also counts how the atoms share the space.", "Our own script averages the atoms' charges, and gives any maximum of the density on a bond between two like atoms of a non-metal or metalloid to those atoms.", "The values leave out spin–orbit coupling.", "The remaining notes are on the crystal's structure and ground state.", "The gap of a halide in r²SCAN+rVV10 is typically 25 to 35% too narrow, by our tests.", "With spin–orbit coupling a gap in r²SCAN+rVV10 is usually too narrow, so it needn't be nearer the real one than the gap without."], "values": {"mean_charges_e": {"K": 0.84, "Ba": 1.51, "I": -0.8}, "mean_basin_volumes_Å3": {"K": 23.4, "Ba": 29.7, "I": 61.1}}, "structure": {"cell": {"a": 16.835, "b": 5.012, "c": 8.989, "beta": 115.5}, "sites": [["K", "4i", 0.2929, 0, 0.3101], ["Ba", "2a", 0, 0, 0], ["I", "4i", 0.1108, 0, 0.4139], ["I", "4i", 0.3533, 0, 0.9804]], "relaxed_in": "r²SCAN+rVV10", "starting_structure": "a calculated one from the Alexandria database"}, "ground_state": {"method": "r²SCAN+rVV10", "program": "our DFT code", "energy_above_hull_meV_per_atom": 78, "magnetic_order": "none"}, "notes_on_the_results": {"notes": ["The basins leave out 6% of the cell, where the density is under 0.001 electrons per bohr³."]}, "run_times": {"this_property": ["Our DFT code, r²SCAN+rVV10 single point with Bader charges (7 atoms, 120 k-points): 44 s on 4 vCPUs (Intel Xeon)."]}}